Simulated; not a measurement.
{"formula": "Mo2BC", "space_group": "Cmcm", "property": "the elastic constants, and the bulk, shear and Young's moduli", "method": {"name": "small strains, starting from the crystal as relaxed in revPBE", "program": "our DFT code", "run_in": "revPBE", "as_run": ["Our DFT code strained the relaxed crystal, in revPBE."], "in_general": "The cell is strained slightly along each independent direction, its atoms are relaxed, and the elastic constants are read from the stresses, in the ground state's own method and magnetic order. The moduli are Hill's means for a dense polycrystal at 0 K. They say how a perfect crystal gives at first, and nothing of when it yields or breaks. Our DFT code, VASP or ABINIT gives the forces and stresses, and our own scripts fit the constants to them. Outside our DFT code they also relax the atoms, and they correct VASP's stress for its cutoff."}, "notes": ["Our DFT code strained the relaxed crystal, in revPBE."], "structure": {"cell": {"a": 3.115, "b": 17.537, "c": 3.079}, "sites": [["Mo", "4c", 0, 0.0719, 0.25], ["Mo", "4c", 0, 0.3144, 0.25], ["B", "4c", 0, 0.4719, 0.25], ["C", "4c", 0, 0.1912, 0.25]], "relaxed_in": "revPBE", "starting_structure": "a calculated one from the Materials Project"}, "values": {"bulk_modulus_in_GPa": 309, "shear_modulus_in_GPa": 183, "Young's_modulus_in_GPa": 458}, "notes_on_the_results": {"notes": ["Elastic constants in GPa (atoms relaxed under strains of about 2%, x along a and y in the plane of a and b): C₁₁ = 512, C₁₂ = 199, C₁₃ = 207, C₂₂ = 535, C₂₃ = 187, C₃₃ = 546, C₄₄ = 169, C₅₅ = 248, C₆₆ = 174.", "A polycrystal, by Hill's mean: bulk modulus 309 GPa, shear modulus 183 GPa, Young's modulus 458 GPa, Poisson's ratio 0.25."]}, "run_times": {"this_calculation": ["Our DFT code, revPBE relaxation in a fixed cell for the elastic constants, 6 runs (8 atoms, 22×22×22 k-mesh): from 79 s (5 steps) to 2.5 min (6 steps) on 16 vCPUs (AMD EPYC), summing to 11 min."]}}